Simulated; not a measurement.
{"formula": "Zr5Cu4Al", "space_group": "P4/mmm", "property": "optical response and colour of a metal", "method": {"name": "r²SCAN", "program": "dft", "known_error": "In our tests on 21 metals, its reflectance near 633 nm missed the measured one by 4 percentage points in the median, but by 19 to 28 in copper, TiN and AuAl₂, and in an earlier test by 38 in VN."}, "notes": ["The spectrum is that of independent particles, without local fields or spin–orbit coupling. The free electrons' damping isn't calculated, but taken as 0.1 eV. The transitions between bands are smeared by 0.1 eV, and their lifetimes, which would smooth peaks and dips, are left out.", "A reflectance is a flat surface's at normal incidence, and the colour is that of its mirror reflection in daylight. They and ε are means over polarisations. The film is free-standing and has that mean ε, and the sunlight is AM1.5G. The sphere is far smaller than the wavelength, and a value for a range is a mean over photon energy.", "r²SCAN puts the filled d bands of Cu too high, so any transitions from them begin too low, in a true metal by some tenths of an eV. These are the figures of the magnetic order that is given, and can change much with that order. The plasma energy and colour can be far off if the moments are false.", "The lowest plasmon is taken as the first energy at which ε₁ rises through zero with an ε₂ under 2, or under 5 if that zero is sharp. The strongest peak of energy loss can lie far higher. Over 8 eV ε₁ often grazes zero, so the plasmon can be many eV wide, and another zero could have counted. Its energy hasn't been tested against measurement.", "The remaining notes are on the crystal's structure and ground state.", "r²SCAN can give a metal moments that are too large, or that the real one lacks, and can choose the wrong order."], "caution": "The crystal's structure or ground state is in some doubt; see the notes after the results.", "structure": {"cell": {"a": 3.206, "c": 17.232}, "sites": [["Zr", "1a", 0, 0, 0], ["Zr", "2g", 0, 0, 0.1937], ["Zr", "2g", 0, 0, 0.3891], ["Cu", "2h", 0.5, 0.5, 0.0985], ["Cu", "2h", 0.5, 0.5, 0.2875], ["Al", "1d", 0.5, 0.5, 0.5]], "relaxed_in": "r²SCAN", "starting_structure": "a calculated one from the Alexandria database"}, "values": {"unscreened_plasma_energy_of_free_electrons_eV": 3.19, "least_unscreened_plasma_energy_over_polarisations_eV": 3.05, "polarisation_of_plasmon_and_onset": "none, as they are those of the mean ε", "lowest_plasmon_eV": 14.37, "interband_onset_eV": null, "reflectance_percent": {"450 nm": 48, "550 nm": 52, "633 nm": 55, "650 nm": 55}, "permittivity_at_633_nm": {"ε1": -2.1, "ε2": 18}, "interband_ε2": {"0.5 eV": 76, "0.75 eV": 49, "1 eV": 36, "1.25 eV": 28, "1.5 eV": 23, "2 eV": 18, "3 eV": 11, "5 eV": 9.8}, "plasmonic_quality_−ε1/ε2_at_633_nm": 0.12, "colour_CIELAB": {"L*": 77, "a*": 0, "b*": 4, "C*": 4}, "sunlight_absorbed_by_an_opaque_piece_percent": 42, "daylight_through_a_10_nm_film_percent": 27, "width_of_hyperbolic_range_eV": 0.0, "absorption_of_a_small_sphere_in_water_um2_per_um3": {"400 to 700 nm": 18, "700 to 1350 nm": 5.7}, "mean_interband_ε2_from_800_to_2500_nm": 39}, "ground_state": {"method": "r²SCAN", "program": "dft", "energy_above_hull_meV_per_atom": 63, "magnetic_order": "ferromagnetic", "kind_of_order_is_decided_in_this_method": false}, "notes_on_the_results": {"notes": ["The free electrons' plasma energy is 3.19 eV (3.3 across c and 3.0 along c). The mean ε₁ first rises through zero at 3.02 eV, but with an ε₂ of 11 that is too damped to count as a plasmon. The lowest zero that is sharp, or has little loss, is the plasmon at 14.37 eV.", "The mean ε₂ of the transitions between bands is already over 1 at 0.3 eV, the lowest energy that is looked at, so no onset is given. A clear window, in which it stays under 1 just above the plasmon, is looked for only where the plasmon lies under 5 eV.", "At 633 nm, depending on the polarisation, it reflects 53% across c and 58% along c, a contrast of 5 points.", "The absorption of a small sphere of it in water has no strong, clear peak between 0.5 and 5 eV, but rises to 47 μm² per μm³ by 5 eV. The sphere's plasmon needs ε₁ near −3.5 and a small ε₂.", "From 4.12 eV to 4.92 eV, ε₁ is negative for one polarisation and positive for another, and that is the widest of several such stretches. But to count as hyperbolic it has to be larger in size than ε₂ in both, and no such range is 0.05 eV wide. Within that stretch it comes nearest at 4.72 eV, where ε is −0.99 + 9.1i across c and 2.1 + 9.8i along c.", "The remaining notes are on the crystal's structure and ground state.", "The magnetic order is undecided, since the lowest states are too close to rank with confidence."]}, "run_times": {"this_property": ["r²SCAN single point with independent-particle optics (10 atoms, 484 k-points, 242-point k-mesh for the optics, 149 bands, k·p interpolation between the k-points, spin-polarised): 3.9 min on 4 vCPUs (AMD EPYC)."]}}